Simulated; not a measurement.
{"formula": "C12H4O2S5", "space_group": "P-1", "property": "relaxed structure and formation energy", "method": {"name": "r²SCAN+rVV10", "program": "dft", "known_error": "On molecular and organic crystals with hydrogen in our tests, none with a Hubbard U, it put 14 formation energies 0.1 eV per atom below their measured enthalpies, and made volumes 5% too small, on average. Its competing phases and elements may have used any of our builds. Put on one zero, their energies agreed within 0.13 meV per atom in nine of ten, but about one magnetic run in fifty ended in another state."}, "notes": ["The hull is built from a list of measured and predicted phases of these elements, in the same method. Most of those were relaxed by a learned potential and then loosely by DFT, which in a few left the potential's cell as it was.", "The cohesive energy is relative to free atoms, and not to free molecules.", "An organic compound can lie far above the hull and still keep, since its bonds change only over high barriers.", "The groups are judged by their atoms' distances, and leave out bonds to metals.", "A label such as C1 counts that element's sites, in the structure's order.", "The formation energy is relative to graphite, H₂ molecules, O₂ molecules and orthorhombic S₈.", "Our list of phases has no other structure of this formula, so none was compared."], "caution": "Some of these results are doubtful; see the notes after them.", "values": {"formation_energy_eV_per_atom": 0.049, "energy_above_hull_meV_per_atom": 327, "cohesive_energy_eV_per_atom": 5.3, "band_gap_eV": 1.38, "gap_is_direct": true, "least_direct_gap_eV": 1.38, "density_g_per_cm3": 1.93, "volume_Å3_per_atom": 12.73, "magnetic_order": "none", "covalent_groups_of_non_metals_per_formula_unit": {"C12H4O2S5": 1}, "dimensions_of_bonding": 0, "is_polar": false, "nearest_neighbours_Å": {"C–H": 1.08, "C–C": 1.37, "O–S": 1.45, "C–S": 1.7}, "neighbours": {"C1 and C12": "1 H at 1.08 Å, 1 C at 1.37 Å and 1 S at 1.72 Å (C–C–S 113°)", "C2 and C11": "1 H at 1.08 Å and 2 C at 1.37 to 1.41 Å (C–C–C 110 to 111°)", "C3, C4, C5, C6, C7, C8, C9 and C10": "2 C at 1.38 to 1.44 Å (112 to 114° apart) and 1 S at 1.70 to 1.78 Å", "H1, H2, H3 and H4": "1 C at 1.08 Å", "O1 and O2": "1 S at 1.45 Å", "S1, S3, S4 and S5": "2 C at 1.70 to 1.73 Å (91 to 92° apart)", "S2": "2 O at 1.45 Å (116° apart) and 2 C at 1.77 and 1.78 Å"}, "lowest_mixture_of_other_formulas": [{"formula": "C", "share_of_atoms": 0.522}, {"formula": "H2O", "space_group": "R-3", "share_of_atoms": 0.261, "formation_energy_eV_per_atom": -1.067, "structure_is_from": "the Materials Project"}, {"formula": "S", "share_of_atoms": 0.217}], "energy_above_that_mixture_meV_per_atom": 327}, "measured": ["Measured at 100 K: a = 7.253 Å, b = 7.703 Å, c = 10.868 Å, α = 89.95°, β = 85.44° and γ = 84.83° (Suzuki et al., Organic letters, 2008; COD 1504777). The relaxed volume is 2.9% smaller. In the measured cell, the relaxed fractional coordinates put every atom but H within 0.08 Å of its measured place, and every H within 0.25 Å. A measured place of H is often rough, above all where it was found with X-rays, which hardly see H and put it too near the atom that it is bonded to.", "Measured: volume 13.10 Å³/atom (100 K, diffraction)."], "structure": {"cell": {"a": 7.168, "b": 7.641, "c": 10.747, "alpha": 90.34, "beta": 86.43, "gamma": 85.2}, "sites": [["C", "2i", 0.1276, 0.4275, 0.3663], ["C", "2i", 0.149, 0.253, 0.3965], ["C", "2i", 0.1881, 0.149, 0.2879], ["C", "2i", 0.1932, 0.2431, 0.1785], ["C", "2i", 0.22, 0.1355, 0.0678], ["C", "2i", 0.2334, 0.9572, 0.091], ["C", "2i", 0.2658, 0.8552, 0.9812], ["C", "2i", 0.2729, 0.9606, 0.8745], ["C", "2i", 0.3028, 0.8601, 0.7632], ["C", "2i", 0.3217, 0.68, 0.7865], ["C", "2i", 0.3574, 0.5739, 0.6782], ["C", "2i", 0.3648, 0.6758, 0.574], ["H", "2i", 0.1017, 0.5402, 0.4275], ["H", "2i", 0.1364, 0.2041, 0.4907], ["H", "2i", 0.3779, 0.432, 0.6773], ["H", "2i", 0.3893, 0.634, 0.4779], ["O", "2i", 0.0499, 0.8386, 0.2957], ["O", "2i", 0.3926, 0.8381, 0.2934], ["S", "2i", 0.1513, 0.4624, 0.2088], ["S", "2i", 0.2172, 0.9211, 0.2546], ["S", "2i", 0.2433, 0.1817, 0.9119], ["S", "2i", 0.2995, 0.6335, 0.9442], ["S", "2i", 0.3286, 0.8974, 0.6059]], "relaxed_in": "r²SCAN+rVV10", "before_relaxation": {"source": "a measured one from the Crystallography Open Database", "space_group": "P-1", "cell": {"a": 7.253, "b": 7.703, "c": 10.868, "alpha": 89.95, "beta": 85.44, "gamma": 84.83}, "sites": [["C", "2i", 0.1308, 0.4173, 0.3653], ["C", "2i", 0.1485, 0.2445, 0.395], ["C", "2i", 0.1852, 0.1415, 0.2864], ["C", "2i", 0.1914, 0.2361, 0.1793], ["C", "2i", 0.2196, 0.1296, 0.0682], ["C", "2i", 0.2333, 0.9538, 0.0915], ["C", "2i", 0.2652, 0.853, 0.9817], ["C", "2i", 0.2741, 0.9582, 0.8767], ["C", "2i", 0.3051, 0.8592, 0.7658], ["C", "2i", 0.3228, 0.6815, 0.7883], ["C", "2i", 0.3575, 0.5776, 0.6798], ["C", "2i", 0.3654, 0.6796, 0.5779], ["H", "2i", 0.1086, 0.5081, 0.4252], ["H", "2i", 0.1377, 0.2, 0.4765], ["H", "2i", 0.373, 0.4538, 0.6786], ["H", "2i", 0.3876, 0.6339, 0.4964], ["O", "2i", 0.0505, 0.8339, 0.2928], ["O", "2i", 0.3884, 0.8346, 0.291], ["S", "2i", 0.1528, 0.4541, 0.2093], ["S", "2i", 0.2155, 0.916, 0.2529], ["S", "2i", 0.2434, 0.1782, 0.914], ["S", "2i", 0.2993, 0.6327, 0.9448], ["S", "2i", 0.3314, 0.8996, 0.6102]]}}, "notes_on_the_results": {"notes": ["DFT reaches this structure both by itself and after a learned potential has taken the relaxation's first steps. No distortion of lower symmetry was looked for, except any that an order of spins or orbitals brings, so the crystal may be unstable against one.", "The strongest bonds, judged by their lengths, form separate C₁₂H₄O₂S₅ groups, and the shortest contact between those is H–H at 2.19 Å. Between atoms other than H it is O–S at 3.03 Å.", "No moments survive from a start with parallel spins.", "The band gap is direct, at the zone-boundary point k = (0, 0, 0.5). The valence bands are as high at the zone-boundary point k = (0, 0.5, 0), to within 0.01 eV. Here k is in the reciprocal axes of the conventional cell.", "In our tests on crystals of molecules, so narrow a gap in r²SCAN+rVV10 was typically 25 to 40% narrower than HSE06's, which may itself be too narrow."]}, "run_times": {"relaxation_and_ground_state": ["The learned potential PET-MAD, first guess at the structure, which DFT may not use (46 atoms): 34 s on 4 vCPUs (AMD EPYC).", "r²SCAN+rVV10 single point, 2 runs (46 atoms, 18 k-points, spin-polarised): 14 to 15 s each on 16 vCPUs (AMD EPYC).", "r²SCAN+rVV10 relaxation, 5 runs (46 atoms): from 12 s (18 k-points, 3 steps) to 31 s (18 k-points, 12 steps) on 16 vCPUs (AMD EPYC), summing to 1.7 min.", "r²SCAN+rVV10 single point with band energies, 2 runs (46 atoms, 18 k-points): 10 s (bands at 14 k-points) and 23 s (bands at 72 k-points) on 16 vCPUs (AMD EPYC).", "Together these used 45 vCPU-minutes."]}}